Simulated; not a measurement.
{"material": "Al₀.₄₃₇₅Ga₀.₅₆₂₅N/GaN on GaN(0001)", "family": "junctions of wurtzite nitrides and oxides", "design": {"substrate": "GaN", "face": "0001", "first": "Al0.4375Ga0.5625N", "second": "GaN"}, "junction": "Al₀.₄₃₇₅Ga₀.₅₆₂₅N/GaN on GaN(0001)", "substrate": "GaN", "face": "0001", "method": "VASP. Each layer is strained to the substrate's lattice and relaxed in r²SCAN+rVV10. Its band edges are HSE06's, plus the shift that spin–orbit coupling gives the valence edge in r²SCAN. A superlattice of the two, relaxed in r²SCAN, lines them up. An alloy's conduction edge is the centre of its lowest unfolded valley.", "check_against_measurements": {"summary": "Against ten measured wurtzite junctions, all with GaN or ZnO as one side, changes in the barrier for holes were worse than predicting none. That comes from ScAlN on GaN, which missed a second-hand value (Jin et al., 2020, as quoted by Lonergan et al., 2026) by 0.79 eV. Our DFT code gives the same barrier within 0.01, and the cause is unchecked. Scandium was left out of these rules after that was seen. The other nine missed by 0.07 on average, where their measured barriers average only 0.11 and none is over 0.25, so they miss the bar too. Of four barriers for electrons, two came out at about half the measured value, and one at over twice it. Larger barriers are unchecked, and the gaps weren't scored.", "properties": {"barrier for electrons": {"bar": "missed, with only four measured junctions against the six needed, which were 0.18 eV off on barriers that average 0.33", "least_change_taken_as_resolved": "0.35 eV"}, "barrier for holes": {"bar": "missed, with an error in a change of 0.25 eV, or 0.09 without one junction with scandium, where predicting no change has 0.17 and the bar is half of that", "least_change_taken_as_resolved": "0.35 eV"}}, "failed": {"barrier for holes, counting one junction with scandium, which was then left out of the family": "an error in a change of 0.25 eV, against a bar of 0.09 and 0.17 for predicting no change"}}, "limits": "The atoms are at rest and the interfaces abrupt. Each layer is taken as coherent and uniform, whether or not it could be grown so. This method's gaps are mostly too small, by up to about 0.3 eV in cubic III–V compounds, 0.5 in cubic II–VI ones and 0.9 in ZnO, so it can close a narrow gap that is really open. On this polar face the layers' polarisation gives them fields. The barriers are the steps at the interfaces, without those. An alloy's small cell can split its top valence bands without any strain, which lifts its valence edge. The small cell also mixes the valleys, so the conduction edge can lie 0.3 eV above the cell's lowest level, and is then uncertain by about 0.1. The line-up is the mean over two cuts of the alloy's cell, of which the first is shown.", "definition": "A barrier is the step in energy that a carrier meets in passing from the first layer into the second, as the mean of the superlattice's two interfaces. For electrons it is the second layer's conduction edge less the first's, and for holes the first layer's valence edge less the second's.", "barriers_eV": {"HSE06": {"electrons": -0.494, "holes": -0.283}, "HSE06 with spin–orbit coupling": {"electrons": -0.494, "holes": -0.286}}, "alignment_as_calculated": "of type I, with both carriers in the second layer, though its smaller barrier is near enough to zero for the method's error to change the type", "fields_along_0001_in_the_superlattices_layers_MV_per_cm": [1.9, -2.1], "first_layer": {"material": "Al0.4375Ga0.5625N", "cell": "one special quasirandom structure of 32 atoms", "unstrained_a_by_Vegards_law_A": 3.147, "mean_strain_in_plane_percent": 1.11, "strain_along_growth_axis_percent": -0.41, "mean_tensile_stress_in_plane_GPa": 5.3, "mean_bond_lengths_A": {"Al–N": 1.905, "Ga–N": 1.956}, "band_gap_eV": {"HSE06": 4.002, "HSE06 with spin–orbit coupling": 4.003}, "HSE06_valleys_above_conduction_edge_eV": {"Γ": [0.0], "U": [1.68, 1.68, 1.68], "M": [2.38, 2.34, 2.36], "K": [2.34]}, "r2SCAN_splitting_of_top_two_valence_bands_by_strain_and_the_cells_low_symmetry_eV": 0.102, "structure_before_relaxing": {"cell_A": [[6.364, 0.0, 0.0], [-3.182, 5.511, 0.0], [0.0, 0.0, 10.111]], "symbols": ["Al", "N", "Al", "N", "Ga", "N", "Ga", "N", "Al", "N", "Al", "N", "Ga", "N", "Ga", "N", "Ga", "N", "Ga", "N", "Al", "N", "Ga", "N", "Ga", "N", "Al", "N", "Ga", "N", "Al", "N"], "positions_A": [[0.0, 1.837, 1.264], [0.0, 1.837, 3.16], [1.591, 0.919, 3.792], [1.591, 0.919, 0.632], [0.0, 1.837, 6.319], [0.0, 1.837, 8.215], [1.591, 0.919, 8.847], [1.591, 0.919, 5.687], [-1.591, 4.593, 1.264], [-1.591, 4.593, 3.16], [0.0, 3.674, 3.792], [0.0, 3.674, 0.632], [-1.591, 4.593, 6.319], [-1.591, 4.593, 8.215], [0.0, 3.674, 8.847], [0.0, 3.674, 5.687], [3.182, 1.837, 1.264], [3.182, 1.837, 3.16], [4.773, 0.919, 3.792], [4.773, 0.919, 0.632], [3.182, 1.837, 6.319], [3.182, 1.837, 8.215], [4.773, 0.919, 8.847], [4.773, 0.919, 5.687], [1.591, 4.593, 1.264], [1.591, 4.593, 3.16], [3.182, 3.674, 3.792], [3.182, 3.674, 0.632], [1.591, 4.593, 6.319], [1.591, 4.593, 8.215], [3.182, 3.674, 8.847], [3.182, 3.674, 5.687]]}, "structure_after_relaxing": {"cell_A": [[6.364, 0.0, 0.0], [-3.182, 5.511, 0.0], [0.0, 0.0, 10.137]], "symbols": ["Al", "N", "Al", "N", "Ga", "N", "Ga", "N", "Al", "N", "Al", "N", "Ga", "N", "Ga", "N", "Ga", "N", "Ga", "N", "Al", "N", "Ga", "N", "Ga", "N", "Al", "N", "Ga", "N", "Al", "N"], "positions_A": [[0.004, 1.837, 1.272], [0.036, 1.854, 3.171], [1.59, 0.916, 3.771], [1.558, 0.897, 0.693], [0.008, 1.84, 6.3], [0.004, 1.841, 8.246], [1.594, 0.918, 8.867], [1.627, 0.935, 5.672], [-1.596, 4.592, 1.271], [-1.597, 4.593, 3.182], [-0.005, 3.673, 3.758], [-0.037, 3.655, 0.704], [-1.592, 4.592, 6.301], [-1.624, 4.574, 8.258], [-0.006, 3.675, 8.879], [-0.002, 3.676, 5.651], [3.18, 1.845, 1.264], [3.147, 1.861, 3.213], [4.774, 0.922, 3.787], [4.807, 0.941, 0.676], [3.174, 1.842, 6.308], [3.175, 1.878, 8.216], [4.767, 0.924, 8.853], [4.738, 0.937, 5.739], [1.601, 4.588, 1.263], [1.597, 4.553, 3.218], [3.188, 3.675, 3.786], [3.222, 3.694, 0.616], [1.592, 4.583, 6.311], [1.621, 4.569, 8.273], [3.185, 3.67, 8.855], [3.184, 3.634, 5.678]]}}, "second_layer": {"material": "GaN", "cell": "four atoms", "unstrained_a_by_Vegards_law_A": 3.182, "mean_strain_in_plane_percent": 0.0, "strain_along_growth_axis_percent": -0.0, "mean_tensile_stress_in_plane_GPa": 0.0, "mean_bond_lengths_A": {"Ga–N": 1.947}, "band_gap_eV": {"HSE06": 3.224, "HSE06 with spin–orbit coupling": 3.223}, "HSE06_valleys_above_conduction_edge_eV": {"Γ": [-0.0], "U": [2.18, 2.18, 2.18], "K": [3.11], "M": [3.15, 3.15, 3.15]}, "r2SCAN_splitting_of_top_two_valence_bands_eV": 0.004, "structure_before_relaxing": {"cell_A": [[3.182, 0.0, 0.0], [-1.591, 2.756, 0.0], [0.0, 0.0, 5.181]], "symbols": ["Ga", "N", "Ga", "N"], "positions_A": [[0.0, 1.837, 1.295], [0.0, 1.837, 3.238], [1.591, 0.919, 3.886], [1.591, 0.919, 0.648]]}, "structure_after_relaxing": {"cell_A": [[3.182, 0.0, 0.0], [-1.591, 2.756, 0.0], [0.0, 0.0, 5.181]], "symbols": ["Ga", "N", "Ga", "N"], "positions_A": [[0.0, 1.837, 1.291], [0.0, 1.837, 3.243], [1.591, 0.919, 3.881], [1.591, 0.919, 0.652]]}}, "superlattice_before_relaxing": {"cell_A": [[6.364, 0.0, 0.0], [-3.182, 5.511, 0.0], [0.0, 0.0, 30.747]], "symbols": ["Al", "N", "Al", "N", "Ga", "N", "Ga", "N", "Al", "N", "Al", "N", "Ga", "N", "Ga", "N", "Ga", "N", "Ga", "N", "Al", "N", "Ga", "N", "Ga", "N", "Al", "N", "Ga", "N", "Al", "N", "Al", "N", "Al", "N", "Al", "N", "Al", "N", "Ga", "N", "Ga", "N", "Ga", "N", "Al", "N", "Ga", "N", "Ga", "N", "Ga", "N", "Ga", "N", "Ga", "N", "Ga", "N", "Ga", "N", "Ga", "N", "Ga", "N", "Ga", "N", "Ga", "N", "Ga", "N", "Ga", "N", "Ga", "N", "Ga", "N", "Ga", "N", "Ga", "N", "Ga", "N", "Ga", "N", "Ga", "N", "Ga", "N", "Ga", "N", "Ga", "N", "Ga", "N"], "positions_A": [[0.004, 1.837, 1.272], [0.036, 1.854, 3.171], [1.59, 0.916, 3.771], [1.558, 0.897, 0.693], [0.008, 1.84, 6.3], [0.004, 1.841, 8.246], [1.594, 0.918, 8.867], [1.627, 0.935, 5.672], [-1.596, 4.592, 1.271], [-1.597, 4.593, 3.182], [-0.005, 3.673, 3.758], [-0.037, 3.655, 0.704], [-1.592, 4.592, 6.301], [-1.624, 4.574, 8.258], [-0.006, 3.675, 8.879], [-0.002, 3.676, 5.651], [3.18, 1.845, 1.264], [3.147, 1.861, 3.213], [4.774, 0.922, 3.787], [4.807, 0.941, 0.676], [3.174, 1.842, 6.308], [3.175, 1.878, 8.216], [4.767, 0.924, 8.853], [4.738, 0.937, 5.739], [1.601, 4.588, 1.263], [1.597, 4.553, 3.218], [3.188, 3.675, 3.786], [3.222, 3.694, 0.616], [1.592, 4.583, 6.311], [1.621, 4.569, 8.273], [3.185, 3.67, 8.855], [3.184, 3.634, 5.678], [0.004, 1.837, 11.409], [0.036, 1.854, 13.307], [1.59, 0.916, 13.907], [1.558, 0.897, 10.829], [-1.596, 4.592, 11.408], [-1.597, 4.593, 13.318], [-0.005, 3.673, 13.894], [-0.037, 3.655, 10.84], [3.18, 1.845, 11.401], [3.147, 1.861, 13.349], [4.774, 0.922, 13.923], [4.807, 0.941, 10.812], [1.601, 4.588, 11.399], [1.597, 4.553, 13.354], [3.188, 3.675, 13.922], [3.222, 3.694, 10.752], [0.0, 1.837, 16.495], [-0.0, 1.837, 18.447], [1.591, 0.919, 19.086], [1.591, 0.919, 15.857], [0.0, 1.837, 21.676], [-0.0, 1.837, 23.628], [1.591, 0.919, 24.267], [1.591, 0.919, 21.038], [0.0, 1.837, 26.857], [-0.0, 1.837, 28.809], [1.591, 0.919, 29.448], [1.591, 0.919, 26.219], [-1.591, 4.593, 16.495], [-1.591, 4.593, 18.447], [-0.0, 3.674, 19.086], [0.0, 3.674, 15.857], [-1.591, 4.593, 21.676], [-1.591, 4.593, 23.628], [-0.0, 3.674, 24.267], [0.0, 3.674, 21.038], [-1.591, 4.593, 26.857], [-1.591, 4.593, 28.809], [-0.0, 3.674, 29.448], [0.0, 3.674, 26.219], [3.182, 1.837, 16.495], [3.182, 1.837, 18.447], [4.773, 0.919, 19.086], [4.773, 0.919, 15.857], [3.182, 1.837, 21.676], [3.182, 1.837, 23.628], [4.773, 0.919, 24.267], [4.773, 0.919, 21.038], [3.182, 1.837, 26.857], [3.182, 1.837, 28.809], [4.773, 0.919, 29.448], [4.773, 0.919, 26.219], [1.591, 4.593, 16.495], [1.591, 4.593, 18.447], [3.182, 3.674, 19.086], [3.182, 3.674, 15.857], [1.591, 4.593, 21.676], [1.591, 4.593, 23.628], [3.182, 3.674, 24.267], [3.182, 3.674, 21.038], [1.591, 4.593, 26.857], [1.591, 4.593, 28.809], [3.182, 3.674, 29.448], [3.182, 3.674, 26.219]]}, "superlattice_after_relaxing": {"cell_A": [[6.364, 0.0, 0.0], [-3.182, 5.511, 0.0], [0.0, 0.0, 30.747]], "symbols": ["Al", "N", "Al", "N", "Ga", "N", "Ga", "N", "Al", "N", "Al", "N", "Ga", "N", "Ga", "N", "Ga", "N", "Ga", "N", "Al", "N", "Ga", "N", "Ga", "N", "Al", "N", "Ga", "N", "Al", "N", "Al", "N", "Al", "N", "Al", "N", "Al", "N", "Ga", "N", "Ga", "N", "Ga", "N", "Al", "N", "Ga", "N", "Ga", "N", "Ga", "N", "Ga", "N", "Ga", "N", "Ga", "N", "Ga", "N", "Ga", "N", "Ga", "N", "Ga", "N", "Ga", "N", "Ga", "N", "Ga", "N", "Ga", "N", "Ga", "N", "Ga", "N", "Ga", "N", "Ga", "N", "Ga", "N", "Ga", "N", "Ga", "N", "Ga", "N", "Ga", "N", "Ga", "N"], "positions_A": [[0.004, 1.838, 1.267], [0.036, 1.856, 3.166], [1.59, 0.916, 3.776], [1.553, 0.894, 0.676], [0.009, 1.841, 6.307], [0.005, 1.841, 8.252], [1.595, 0.919, 8.878], [1.627, 0.936, 5.674], [-1.591, 4.594, 1.273], [-1.593, 4.594, 3.181], [-0.005, 3.673, 3.766], [-0.039, 3.654, 0.68], [-1.592, 4.593, 6.306], [-1.625, 4.575, 8.262], [-0.006, 3.676, 8.888], [-0.002, 3.676, 5.655], [3.177, 1.838, 1.264], [3.147, 1.858, 3.211], [4.775, 0.923, 3.791], [4.808, 0.938, 0.665], [3.174, 1.843, 6.313], [3.175, 1.88, 8.22], [4.767, 0.925, 8.863], [4.739, 0.938, 5.741], [1.591, 4.589, 1.268], [1.594, 4.554, 3.219], [3.188, 3.675, 3.784], [3.219, 3.696, 0.656], [1.593, 4.583, 6.319], [1.622, 4.569, 8.279], [3.186, 3.671, 8.864], [3.185, 3.634, 5.676], [0.005, 1.84, 11.421], [0.038, 1.859, 13.314], [1.587, 0.915, 13.92], [1.558, 0.898, 10.839], [-1.595, 4.591, 11.42], [-1.594, 4.592, 13.328], [-0.005, 3.673, 13.917], [-0.037, 3.656, 10.846], [3.181, 1.847, 11.417], [3.148, 1.862, 13.367], [4.78, 0.922, 13.934], [4.807, 0.942, 10.821], [1.6, 4.588, 11.412], [1.596, 4.551, 13.364], [3.19, 3.679, 13.936], [3.223, 3.695, 10.76], [0.009, 1.842, 16.481], [0.004, 1.839, 18.438], [1.592, 0.918, 19.075], [1.59, 0.917, 15.815], [-0.001, 1.836, 21.666], [-0.001, 1.836, 23.626], [1.591, 0.918, 24.262], [1.591, 0.918, 21.033], [0.0, 1.837, 26.855], [0.0, 1.837, 28.813], [1.586, 0.914, 29.457], [1.591, 0.918, 26.22], [-1.589, 4.594, 16.474], [-1.589, 4.593, 18.434], [0.0, 3.675, 19.076], [-0.002, 3.674, 15.814], [-1.591, 4.592, 21.669], [-1.592, 4.592, 23.628], [0.0, 3.674, 24.262], [-0.0, 3.674, 21.034], [-1.591, 4.592, 26.853], [-1.59, 4.593, 28.809], [-0.006, 3.672, 29.458], [0.0, 3.673, 26.22], [3.175, 1.841, 16.478], [3.179, 1.838, 18.436], [4.773, 0.918, 19.064], [4.776, 0.92, 15.878], [3.183, 1.837, 21.666], [3.183, 1.837, 23.626], [4.772, 0.918, 24.265], [4.773, 0.918, 21.026], [3.18, 1.835, 26.861], [3.179, 1.834, 28.823], [4.775, 0.919, 29.453], [4.772, 0.917, 26.225], [1.59, 4.585, 16.478], [1.591, 4.589, 18.436], [3.183, 3.675, 19.072], [3.186, 3.677, 15.825], [1.592, 4.594, 21.666], [1.591, 4.593, 23.626], [3.181, 3.673, 24.265], [3.183, 3.674, 21.031], [1.589, 4.591, 26.861], [1.587, 4.591, 28.823], [3.185, 3.676, 29.45], [3.18, 3.673, 26.225]]}, "run_times": ["r²SCAN+rVV10 relaxation of a strained layer in VASP, 2 runs (4 to 32 atoms): 84 to 1,260 s each on 16 vCPUs (Intel Xeon).", "r²SCAN and HSE06 levels of a strained layer in VASP, 2 runs (4 to 32 atoms): 319 to 2,213 s each on 16 vCPUs (AMD EPYC).", "r²SCAN levels of a strained layer, without and with spin–orbit coupling, in VASP, 2 runs (4 to 32 atoms): 88 to 656 s each on 16 vCPUs (AMD EPYC, Intel Xeon).", "r²SCAN relaxation of the superlattice in VASP, 2 runs (96 atoms): 1,463 to 1,524 s each on 60 vCPUs (AMD EPYC)."]}